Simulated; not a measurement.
{"formula": "BaYAuSi3", "space_group": "Fmmm", "property": "electric field gradients and quadrupole couplings", "method": {"name": "r²SCAN", "program": "dft", "known_error": "These runs use's own PAW data, which differ from the ground state's."}, "notes": ["The gradients are for atoms at rest. Vzz is the tensor's principal value of largest size. A coupling is the size of eQVzz/h, for the isotope's tabulated quadrupole moment Q (Stone, IAEA, INDC(NDS)-0833, 2021). A site's number counts its element's sites in the structure's order.", "Spin–orbit coupling is left out, which can move the gradients at and beside Au. In our tests it moved some heavy elements' by next to nothing, and Bi's in Bi₂Se₃ by over half."], "caution": "Some of these results are doubtful; see the notes after them.", "structure": {"cell": {"a": 8.334, "b": 9.003, "c": 14.664}, "sites": [["Ba", "8f", 0.25, 0.25, 0.25], ["Y", "8h", 0, 0.2363, 0], ["Au", "8i", 0, 0, 0.3413], ["Si", "8i", 0, 0, 0.1579], ["Si", "16n", 0.2456, 0, 0.0784]], "relaxed_in": "r²SCAN", "starting_structure": "a calculated one from the Open Quantum Materials Database"}, "values": {"sites": {"Ba": {"Vzz_1e21_V_per_m2": -3.18, "asymmetry": 0.91, "isotope": "137Ba", "quadrupole_coupling_size_MHz": 18.1, "highest_NQR_line_MHz": 10.2}, "Y": {"Vzz_1e21_V_per_m2": -2.31, "asymmetry": 0.54}, "Au": {"Vzz_1e21_V_per_m2": 29.7, "asymmetry": 0.52, "Vzz_axis": "along b", "isotope": "197Au", "quadrupole_coupling_size_MHz": 393, "highest_NQR_line_MHz": 205}, "Si1": {"Vzz_1e21_V_per_m2": -2.1, "asymmetry": 0.29}, "Si2": {"Vzz_1e21_V_per_m2": -1.26, "asymmetry": 0.82}}}, "ground_state": {"method": "r²SCAN", "program": "dft", "energy_above_hull_meV_per_atom": 91, "magnetic_order": "none"}, "notes_on_the_results": {"notes": ["By Löwdin's projections in the DFT code, Au's d orbitals hold 9.57 electrons, and dxy + dx²−y² − (dxz + dyz)/2 − dz² is −0.06, with z along the axis of Vzz. These counts move charge from anions to cations, so they compare only between sites with like neighbours, and to about 0.03 electron. A positive imbalance makes Vzz more positive, but uneven p orbitals, which aren't counted, often outweigh it.", "The gradient at Au is less sure than the known error says. Those of linear gold(I) were 11 to 38% too small, and those of square-planar gold(III) up to 1.9 mm/s off, most of all where the measured one is near zero.", "At Ba, Y, Si1 and Si2, a coarser mesh of k-points may change the gradient by up to a quarter, or by 0.04 × 10²¹ V/m² where it is small.", "Where the asymmetry is near 1, Vzz's sign and axis say little."]}, "run_times": {"this_property": ["r²SCAN single point with electric field gradients (12 atoms, 720 k-points): 37 s on 4 vCPUs (Intel Xeon).", "r²SCAN single point with electric field gradients on a coarser k-mesh as a check (12 atoms, 360 k-points): 42 s on 4 vCPUs (Intel Xeon).", "r²SCAN single point (12 atoms, 360 k-points): 8 s on 16 vCPUs (AMD EPYC).", "Together these used 7.4 vCPU-minutes."]}}